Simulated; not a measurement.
{"series": "NH₃ splitting across the bonds of amorphous GeSe", "what_changes": "the bond", "about": "These values are gathered from the members' own records, and the series may have further members that aren't given here. A pair of members is compared in the methods that have both. The methods disagree on it if two put it in opposite orders, each by more than any stated margin, and it's otherwise too close to tell if one is within that margin. Signs are counted likewise. A percentage is null where the mean size is within the margin. Agreement between methods doesn't show that they're right.", "quantities": [{"quantity": "the lowest top over the free gas, in eV", "methods_and_checks": ["Plane-wave PAW DFT in VASP 6.6.1, at Γ, in periodic amorphous cells with no surface, which a learned potential quenched or annealed and DFT relaxed. The learned potential PET-MAD searched the bonds, and r²SCAN+rVV10 repeated a few. The other methods are single points at its structures. A molecule H–Y splits across a bond M–X, to give M–Y and X–H. It reacts, with no second one to help it, and energies have no zero-point term. A top is a path's highest saddle, and its barrier counts from the lowest minimum found before it, inside the film. A lowest value is among the few bonds that DFT repeated, and a typical one is a mean over about three near the potential's median. Energies over the free gas include the strain of making room in a cell of fixed volume, which a surface would spare, and which can outweigh the bonds' own energies in a dense film or for a large molecule. At a metal, Y usually ends among several cations, of which M is only one and needn't be the nearest, so a film's different bonds can give much the same products. In a silicate X may have no second Si, so that the reaction there cuts no bridge between two Si. These reactions missed our thin check against measurements: the lowest energies of reaction were about 1.1 eV (530%) too low, the measured ones lay between our lowest and typical ones, and one of three orders was wrong. In small molecules all four functionals put such tops about 0.2 eV (15%) under CCSD(T)'s, so their agreement doesn't bound the error. A typical value is also unsure by about 0.2 eV (11 to 27%), from the choice of bonds. In films with a metal, a harder search moved values by up to 0.4 eV (about half their size), and a large molecule's typical ones by far more."], "members": [{"member": "Ge–Ge", "r²SCAN+rVV10": 1.02, "r²SCAN": 1.26, "rev-vdW-DF2": 1.17, "PBE0-D3(BJ)": 1.05}, {"member": "Ge–Se", "r²SCAN+rVV10": 1.04, "r²SCAN": 1.3, "rev-vdW-DF2": 0.95, "PBE0-D3(BJ)": 1.14}], "agreement": {"margin": 0.1, "all methods": {"on_each_member's_sign": {"agree": 2, "disagree": 0}, "on_each_pair's_order": {"agree": 0, "disagree": 0, "too_close_to_tell": 1}}, "r²SCAN against r²SCAN+rVV10": {"on_each_member's_sign": {"agree": 2, "disagree": 0}, "on_each_pair's_order": {"agree": 0, "disagree": 0, "too_close_to_tell": 1}, "mean_difference": 0.25, "mean_absolute_difference_as_percent_of_the_mean_size": 24.3, "mean_absolute_difference_in_changes_between_members_as_percent_of_their_mean_size": null}, "rev-vdW-DF2 against r²SCAN+rVV10": {"on_each_member's_sign": {"agree": 2, "disagree": 0}, "on_each_pair's_order": {"agree": 0, "disagree": 0, "too_close_to_tell": 1}, "mean_difference": 0.03, "mean_absolute_difference_as_percent_of_the_mean_size": 11.7, "mean_absolute_difference_in_changes_between_members_as_percent_of_their_mean_size": null}, "PBE0-D3(BJ) against r²SCAN+rVV10": {"on_each_member's_sign": {"agree": 2, "disagree": 0}, "on_each_pair's_order": {"agree": 0, "disagree": 0, "too_close_to_tell": 1}, "mean_difference": 0.065, "mean_absolute_difference_as_percent_of_the_mean_size": 6.3, "mean_absolute_difference_in_changes_between_members_as_percent_of_their_mean_size": null}}}, {"quantity": "the barrier at the bond with the lowest top, in eV", "methods_and_checks": ["Plane-wave PAW DFT in VASP 6.6.1, at Γ, in periodic amorphous cells with no surface, which a learned potential quenched or annealed and DFT relaxed. The learned potential PET-MAD searched the bonds, and r²SCAN+rVV10 repeated a few. The other methods are single points at its structures. A molecule H–Y splits across a bond M–X, to give M–Y and X–H. It reacts, with no second one to help it, and energies have no zero-point term. A top is a path's highest saddle, and its barrier counts from the lowest minimum found before it, inside the film. A lowest value is among the few bonds that DFT repeated, and a typical one is a mean over about three near the potential's median. Energies over the free gas include the strain of making room in a cell of fixed volume, which a surface would spare, and which can outweigh the bonds' own energies in a dense film or for a large molecule. At a metal, Y usually ends among several cations, of which M is only one and needn't be the nearest, so a film's different bonds can give much the same products. In a silicate X may have no second Si, so that the reaction there cuts no bridge between two Si. These reactions missed our thin check against measurements: the lowest energies of reaction were about 1.1 eV (530%) too low, the measured ones lay between our lowest and typical ones, and one of three orders was wrong. In small molecules all four functionals put such tops about 0.2 eV (15%) under CCSD(T)'s, so their agreement doesn't bound the error. A typical value is also unsure by about 0.2 eV (11 to 27%), from the choice of bonds. In films with a metal, a harder search moved values by up to 0.4 eV (about half their size), and a large molecule's typical ones by far more."], "members": [{"member": "Ge–Ge", "r²SCAN+rVV10": 1.11, "r²SCAN": 1.11, "rev-vdW-DF2": 1.11, "PBE0-D3(BJ)": 1.13}, {"member": "Ge–Se", "r²SCAN+rVV10": 1.4, "r²SCAN": 1.4, "rev-vdW-DF2": 1.36, "PBE0-D3(BJ)": 1.56}], "agreement": {"margin": 0.1, "all methods": {"on_each_member's_sign": {"agree": 2, "disagree": 0}, "on_each_pair's_order": {"agree": 1, "disagree": 0}}, "r²SCAN against r²SCAN+rVV10": {"on_each_member's_sign": {"agree": 2, "disagree": 0}, "on_each_pair's_order": {"agree": 1, "disagree": 0}, "mean_difference": 0.0, "mean_absolute_difference_as_percent_of_the_mean_size": 0.0, "mean_absolute_difference_in_changes_between_members_as_percent_of_their_mean_size": 0.0}, "rev-vdW-DF2 against r²SCAN+rVV10": {"on_each_member's_sign": {"agree": 2, "disagree": 0}, "on_each_pair's_order": {"agree": 1, "disagree": 0}, "mean_difference": -0.02, "mean_absolute_difference_as_percent_of_the_mean_size": 1.6, "mean_absolute_difference_in_changes_between_members_as_percent_of_their_mean_size": 13.8}, "PBE0-D3(BJ) against r²SCAN+rVV10": {"on_each_member's_sign": {"agree": 2, "disagree": 0}, "on_each_pair's_order": {"agree": 1, "disagree": 0}, "mean_difference": 0.09, "mean_absolute_difference_as_percent_of_the_mean_size": 7.2, "mean_absolute_difference_in_changes_between_members_as_percent_of_their_mean_size": 48.3}}}, {"quantity": "the lowest energy of reaction, in eV", "methods_and_checks": ["Plane-wave PAW DFT in VASP 6.6.1, at Γ, in periodic amorphous cells with no surface, which a learned potential quenched or annealed and DFT relaxed. The learned potential PET-MAD searched the bonds, and r²SCAN+rVV10 repeated a few. The other methods are single points at its structures. A molecule H–Y splits across a bond M–X, to give M–Y and X–H. It reacts, with no second one to help it, and energies have no zero-point term. A top is a path's highest saddle, and its barrier counts from the lowest minimum found before it, inside the film. A lowest value is among the few bonds that DFT repeated, and a typical one is a mean over about three near the potential's median. Energies over the free gas include the strain of making room in a cell of fixed volume, which a surface would spare, and which can outweigh the bonds' own energies in a dense film or for a large molecule. At a metal, Y usually ends among several cations, of which M is only one and needn't be the nearest, so a film's different bonds can give much the same products. In a silicate X may have no second Si, so that the reaction there cuts no bridge between two Si. These reactions missed our thin check against measurements: the lowest energies of reaction were about 1.1 eV (530%) too low, the measured ones lay between our lowest and typical ones, and one of three orders was wrong. In small molecules all four functionals put such tops about 0.2 eV (15%) under CCSD(T)'s, so their agreement doesn't bound the error. A typical value is also unsure by about 0.2 eV (11 to 27%), from the choice of bonds. In films with a metal, a harder search moved values by up to 0.4 eV (about half their size), and a large molecule's typical ones by far more."], "members": [{"member": "Ge–Ge", "r²SCAN+rVV10": 0.38, "r²SCAN": 0.61, "rev-vdW-DF2": 0.59, "PBE0-D3(BJ)": 0.29}, {"member": "Ge–Se", "r²SCAN+rVV10": 0.42, "r²SCAN": 0.68, "rev-vdW-DF2": 0.43, "PBE0-D3(BJ)": 0.52}], "agreement": {"margin": 0.1, "all methods": {"on_each_member's_sign": {"agree": 2, "disagree": 0}, "on_each_pair's_order": {"agree": 0, "disagree": 1}}, "r²SCAN against r²SCAN+rVV10": {"on_each_member's_sign": {"agree": 2, "disagree": 0}, "on_each_pair's_order": {"agree": 0, "disagree": 0, "too_close_to_tell": 1}, "mean_difference": 0.245, "mean_absolute_difference_as_percent_of_the_mean_size": 61.3, "mean_absolute_difference_in_changes_between_members_as_percent_of_their_mean_size": null}, "rev-vdW-DF2 against r²SCAN+rVV10": {"on_each_member's_sign": {"agree": 2, "disagree": 0}, "on_each_pair's_order": {"agree": 0, "disagree": 0, "too_close_to_tell": 1}, "mean_difference": 0.11, "mean_absolute_difference_as_percent_of_the_mean_size": 27.5, "mean_absolute_difference_in_changes_between_members_as_percent_of_their_mean_size": null}, "PBE0-D3(BJ) against r²SCAN+rVV10": {"on_each_member's_sign": {"agree": 2, "disagree": 0}, "on_each_pair's_order": {"agree": 0, "disagree": 0, "too_close_to_tell": 1}, "mean_difference": 0.005, "mean_absolute_difference_as_percent_of_the_mean_size": 23.8, "mean_absolute_difference_in_changes_between_members_as_percent_of_their_mean_size": null}}}, {"quantity": "a typical top over the free gas, in eV", "methods_and_checks": ["Plane-wave PAW DFT in VASP 6.6.1, at Γ, in periodic amorphous cells with no surface, which a learned potential quenched or annealed and DFT relaxed. The learned potential PET-MAD searched the bonds, and r²SCAN+rVV10 repeated a few. The other methods are single points at its structures. A molecule H–Y splits across a bond M–X, to give M–Y and X–H. It reacts, with no second one to help it, and energies have no zero-point term. A top is a path's highest saddle, and its barrier counts from the lowest minimum found before it, inside the film. A lowest value is among the few bonds that DFT repeated, and a typical one is a mean over about three near the potential's median. Energies over the free gas include the strain of making room in a cell of fixed volume, which a surface would spare, and which can outweigh the bonds' own energies in a dense film or for a large molecule. At a metal, Y usually ends among several cations, of which M is only one and needn't be the nearest, so a film's different bonds can give much the same products. In a silicate X may have no second Si, so that the reaction there cuts no bridge between two Si. These reactions missed our thin check against measurements: the lowest energies of reaction were about 1.1 eV (530%) too low, the measured ones lay between our lowest and typical ones, and one of three orders was wrong. In small molecules all four functionals put such tops about 0.2 eV (15%) under CCSD(T)'s, so their agreement doesn't bound the error. A typical value is also unsure by about 0.2 eV (11 to 27%), from the choice of bonds. In films with a metal, a harder search moved values by up to 0.4 eV (about half their size), and a large molecule's typical ones by far more."], "members": [{"member": "Ge–Ge", "note": "It's over 3 bonds. The potential found a path of this reaction's own at only 5 of 24 random bonds. M and X stay bonded at 1 of them. A doubt at one of them: With the gas taken from the path's start, the film relaxes to a form 1.08 eV over its first, so energies over the bare film may be too high by as much, and the barrier off by as much.", "r²SCAN+rVV10": 2.23, "r²SCAN": 2.48, "rev-vdW-DF2": 2.27, "PBE0-D3(BJ)": 2.35}, {"member": "Ge–Se", "note": "It's over 3 bonds. The potential found a path of this reaction's own at only 7 of 24 random bonds. M and X stay bonded at 1 of them. A doubt at one of them: The path's stretches weren't all joined by saddles' own descents, so it may have a further hump. A doubt at one of them: The path's stretches weren't all joined by saddles' own descents, so it may have a further hump. The path's own end is only 0.13 eV under its top, so the way on to the products' lowest form may pass higher.", "r²SCAN+rVV10": 1.68, "r²SCAN": 1.95, "rev-vdW-DF2": 1.6, "PBE0-D3(BJ)": 1.69}], "agreement": {"margin": 0.1, "all methods": {"on_each_member's_sign": {"agree": 2, "disagree": 0}, "on_each_pair's_order": {"agree": 1, "disagree": 0}}, "r²SCAN against r²SCAN+rVV10": {"on_each_member's_sign": {"agree": 2, "disagree": 0}, "on_each_pair's_order": {"agree": 1, "disagree": 0}, "mean_difference": 0.26, "mean_absolute_difference_as_percent_of_the_mean_size": 13.3, "mean_absolute_difference_in_changes_between_members_as_percent_of_their_mean_size": 3.6}, "rev-vdW-DF2 against r²SCAN+rVV10": {"on_each_member's_sign": {"agree": 2, "disagree": 0}, "on_each_pair's_order": {"agree": 1, "disagree": 0}, "mean_difference": -0.02, "mean_absolute_difference_as_percent_of_the_mean_size": 3.1, "mean_absolute_difference_in_changes_between_members_as_percent_of_their_mean_size": 21.8}, "PBE0-D3(BJ) against r²SCAN+rVV10": {"on_each_member's_sign": {"agree": 2, "disagree": 0}, "on_each_pair's_order": {"agree": 1, "disagree": 0}, "mean_difference": 0.065, "mean_absolute_difference_as_percent_of_the_mean_size": 3.3, "mean_absolute_difference_in_changes_between_members_as_percent_of_their_mean_size": 20.0}}}, {"quantity": "a typical barrier, in eV", "methods_and_checks": ["Plane-wave PAW DFT in VASP 6.6.1, at Γ, in periodic amorphous cells with no surface, which a learned potential quenched or annealed and DFT relaxed. The learned potential PET-MAD searched the bonds, and r²SCAN+rVV10 repeated a few. The other methods are single points at its structures. A molecule H–Y splits across a bond M–X, to give M–Y and X–H. It reacts, with no second one to help it, and energies have no zero-point term. A top is a path's highest saddle, and its barrier counts from the lowest minimum found before it, inside the film. A lowest value is among the few bonds that DFT repeated, and a typical one is a mean over about three near the potential's median. Energies over the free gas include the strain of making room in a cell of fixed volume, which a surface would spare, and which can outweigh the bonds' own energies in a dense film or for a large molecule. At a metal, Y usually ends among several cations, of which M is only one and needn't be the nearest, so a film's different bonds can give much the same products. In a silicate X may have no second Si, so that the reaction there cuts no bridge between two Si. These reactions missed our thin check against measurements: the lowest energies of reaction were about 1.1 eV (530%) too low, the measured ones lay between our lowest and typical ones, and one of three orders was wrong. In small molecules all four functionals put such tops about 0.2 eV (15%) under CCSD(T)'s, so their agreement doesn't bound the error. A typical value is also unsure by about 0.2 eV (11 to 27%), from the choice of bonds. In films with a metal, a harder search moved values by up to 0.4 eV (about half their size), and a large molecule's typical ones by far more."], "members": [{"member": "Ge–Ge", "note": "It's over 3 bonds. The potential found a path of this reaction's own at only 5 of 24 random bonds. M and X stay bonded at 1 of them. A doubt at one of them: With the gas taken from the path's start, the film relaxes to a form 1.08 eV over its first, so energies over the bare film may be too high by as much, and the barrier off by as much.", "r²SCAN+rVV10": 2.0, "r²SCAN": 2.0, "rev-vdW-DF2": 1.98, "PBE0-D3(BJ)": 2.11}, {"member": "Ge–Se", "note": "It's over 3 bonds. The potential found a path of this reaction's own at only 7 of 24 random bonds. M and X stay bonded at 1 of them. A doubt at one of them: The path's stretches weren't all joined by saddles' own descents, so it may have a further hump. A doubt at one of them: The path's stretches weren't all joined by saddles' own descents, so it may have a further hump. The path's own end is only 0.13 eV under its top, so the way on to the products' lowest form may pass higher.", "r²SCAN+rVV10": 1.78, "r²SCAN": 1.78, "rev-vdW-DF2": 1.67, "PBE0-D3(BJ)": 1.93}], "agreement": {"margin": 0.1, "all methods": {"on_each_member's_sign": {"agree": 2, "disagree": 0}, "on_each_pair's_order": {"agree": 1, "disagree": 0}}, "r²SCAN against r²SCAN+rVV10": {"on_each_member's_sign": {"agree": 2, "disagree": 0}, "on_each_pair's_order": {"agree": 1, "disagree": 0}, "mean_difference": 0.0, "mean_absolute_difference_as_percent_of_the_mean_size": 0.0, "mean_absolute_difference_in_changes_between_members_as_percent_of_their_mean_size": 0.0}, "rev-vdW-DF2 against r²SCAN+rVV10": {"on_each_member's_sign": {"agree": 2, "disagree": 0}, "on_each_pair's_order": {"agree": 1, "disagree": 0}, "mean_difference": -0.065, "mean_absolute_difference_as_percent_of_the_mean_size": 3.4, "mean_absolute_difference_in_changes_between_members_as_percent_of_their_mean_size": 40.9}, "PBE0-D3(BJ) against r²SCAN+rVV10": {"on_each_member's_sign": {"agree": 2, "disagree": 0}, "on_each_pair's_order": {"agree": 1, "disagree": 0}, "mean_difference": 0.13, "mean_absolute_difference_as_percent_of_the_mean_size": 6.9, "mean_absolute_difference_in_changes_between_members_as_percent_of_their_mean_size": 18.2}}}, {"quantity": "a typical energy of reaction, in eV", "methods_and_checks": ["Plane-wave PAW DFT in VASP 6.6.1, at Γ, in periodic amorphous cells with no surface, which a learned potential quenched or annealed and DFT relaxed. The learned potential PET-MAD searched the bonds, and r²SCAN+rVV10 repeated a few. The other methods are single points at its structures. A molecule H–Y splits across a bond M–X, to give M–Y and X–H. It reacts, with no second one to help it, and energies have no zero-point term. A top is a path's highest saddle, and its barrier counts from the lowest minimum found before it, inside the film. A lowest value is among the few bonds that DFT repeated, and a typical one is a mean over about three near the potential's median. Energies over the free gas include the strain of making room in a cell of fixed volume, which a surface would spare, and which can outweigh the bonds' own energies in a dense film or for a large molecule. At a metal, Y usually ends among several cations, of which M is only one and needn't be the nearest, so a film's different bonds can give much the same products. In a silicate X may have no second Si, so that the reaction there cuts no bridge between two Si. These reactions missed our thin check against measurements: the lowest energies of reaction were about 1.1 eV (530%) too low, the measured ones lay between our lowest and typical ones, and one of three orders was wrong. In small molecules all four functionals put such tops about 0.2 eV (15%) under CCSD(T)'s, so their agreement doesn't bound the error. A typical value is also unsure by about 0.2 eV (11 to 27%), from the choice of bonds. In films with a metal, a harder search moved values by up to 0.4 eV (about half their size), and a large molecule's typical ones by far more."], "members": [{"member": "Ge–Ge", "note": "It's over 3 bonds. The potential found a path of this reaction's own at only 5 of 24 random bonds. M and X stay bonded at 1 of them. A doubt at one of them: With the gas taken from the path's start, the film relaxes to a form 1.08 eV over its first, so energies over the bare film may be too high by as much, and the barrier off by as much.", "r²SCAN+rVV10": 1.74, "r²SCAN": 1.99, "rev-vdW-DF2": 1.83, "PBE0-D3(BJ)": 1.78}, {"member": "Ge–Se", "note": "It's over 3 bonds. The potential found a path of this reaction's own at only 7 of 24 random bonds. M and X stay bonded at 1 of them.", "r²SCAN+rVV10": 1.26, "r²SCAN": 1.53, "rev-vdW-DF2": 1.15, "PBE0-D3(BJ)": 1.25}], "agreement": {"margin": 0.1, "all methods": {"on_each_member's_sign": {"agree": 2, "disagree": 0}, "on_each_pair's_order": {"agree": 1, "disagree": 0}}, "r²SCAN against r²SCAN+rVV10": {"on_each_member's_sign": {"agree": 2, "disagree": 0}, "on_each_pair's_order": {"agree": 1, "disagree": 0}, "mean_difference": 0.26, "mean_absolute_difference_as_percent_of_the_mean_size": 17.3, "mean_absolute_difference_in_changes_between_members_as_percent_of_their_mean_size": 4.2}, "rev-vdW-DF2 against r²SCAN+rVV10": {"on_each_member's_sign": {"agree": 2, "disagree": 0}, "on_each_pair's_order": {"agree": 1, "disagree": 0}, "mean_difference": -0.01, "mean_absolute_difference_as_percent_of_the_mean_size": 6.7, "mean_absolute_difference_in_changes_between_members_as_percent_of_their_mean_size": 41.7}, "PBE0-D3(BJ) against r²SCAN+rVV10": {"on_each_member's_sign": {"agree": 2, "disagree": 0}, "on_each_pair's_order": {"agree": 1, "disagree": 0}, "mean_difference": 0.015, "mean_absolute_difference_as_percent_of_the_mean_size": 1.7, "mean_absolute_difference_in_changes_between_members_as_percent_of_their_mean_size": 10.4}}}]}